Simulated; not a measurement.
{"formula": "ZnC3N2H10Te", "space_group": "Pbcm", "property": "a calculation that gave no result", "of": {"calculation": "a search for hops in a learned potential", "settings": {"ion": "H", "by": "vacancy", "charge": 1}}, "method": {"name": "a search for hops in a learned potential, for the crystal as relaxed in r²SCAN+rVV10", "program": "UPET 0.3.1, and the DFT code"}, "notes": ["The remaining notes are on the crystal's structure and ground state.", "The gap in r²SCAN+rVV10 is typically 20 to 30% too narrow, by our tests."], "structure": {"cell": {"a": 9.835, "b": 6.961, "c": 10.195}, "sites": [["N", "8e", 0.2053, 0.0432, 0.108], ["H", "4d", 0.3893, 0.2523, 0.25], ["H", "4d", 0.4812, 0.578, 0.25], ["H", "8e", 0.1765, 0.4966, 0.5151], ["H", "8e", 0.1846, 0.1868, 0.1163], ["H", "8e", 0.3705, 0.6436, 0.6204], ["H", "8e", 0.4078, 0.0752, 0.0399], ["Zn", "4d", 0.0881, 0.9063, 0.25], ["C", "4d", 0.4082, 0.097, 0.25], ["C", "8e", 0.353, 0.0119, 0.1231], ["Te", "4d", 0.154, 0.5469, 0.25]], "relaxed_in": "r²SCAN+rVV10", "starting_structure": "a measured one from the Crystallography Open Database"}, "ground_state": {"method": "r²SCAN+rVV10", "program": "dft", "energy_above_hull_meV_per_atom": 51, "magnetic_order": "none"}, "notes_on_the_results": {"notes": ["No barrier is given for H⁺ by vacancies, since the search in the learned potential failed to reach the saddle of a hop that may decide the barrier, and a second search, in PET-OMat, gave no sound path either. So DFT had no sound path to calculate. The search ran in the learned potential PET-MAD, in a supercell of 136 atoms that repeats every 12.0 Å, with the crystal's lattice held. The vacancy and its saddles were then relaxed again in a cell of 272 atoms (13.9 Å), whose energies are given. The potential has no notion of charge. The vacancy is lowest at H4. It is 0.10 eV higher at H6, 0.16 eV higher at H3 and 0.56 eV higher at H1. A plain vacancy at H2 or H5 isn't stable. Energies are counted from the vacancy's lowest form. The vacancy's lowest hops are one from H4 to H3, of 1.64 Å, with its saddle at 0.17 eV; one from H3 to H3, of 4.79 Å along c, at 0.89 eV; one from H4 to H4, of 2.73 Å along c, at 1.20 eV; one from H6 to H6, in which 2 atoms move together, by 3.44 and 1.77 Å, at 1.88 eV; one from H6 to H1, in which 2 atoms move together, by 2.40 and 1.76 Å, at 2.43 eV. Of 75 candidate hops, 9 were followed to a saddle. As the potential relaxes them, without DFT, the hops that it followed to a saddle cross the crystal along c at 2.43 eV, which is at best an upper limit. That figure doesn't count as a value. Halfway along, and roughly relaxed by the potential in the smaller cell, one hop whose saddle wasn't reached lies at 0.28 eV. The search broke down there, so that is no result. Its band had its highest image at 8.60 eV when given up, which is no result either. The search was then repeated with PET-OMat as the potential. As the potential relaxes them, without DFT, the hops that it followed to a saddle cross the crystal along b at 0.75 eV, which is at best an upper limit. That figure doesn't count as a value. Halfway along, and roughly relaxed by the potential in the smaller cell, one hop whose saddle wasn't reached lies at 0.29 eV. The search broke down there, so that is no result. Its band had its highest image at 10.39 eV when given up, which is no result either. Every barrier, place, length and energy here, but the perfect crystal's, comes from structures that the learned potential relaxed and DFT didn't. Fixed settings of the search for hops, unless a run says otherwise: BFGS relaxes the defect's forms to 0.015 eV/Å or for 150 steps, whichever comes first. Each hop is first relaxed halfway along, in up to 5 of the roomiest ways past the atoms in between. Only hops that may bear on a barrier, and a few more, get a band, by one of those ways. Another way gets one only if its middle lies below that band's top, so a lower way can be missed. A band starts with 5 to 9 images between its ends, and has springs of 1 eV/Å² and the improved tangent. FIRE moves it to 0.3 eV/Å or for 25 steps, and then, with its top image climbing and looser limits for the others, to 0.04 eV/Å or for 80 steps. A band that passes a resting place is split there. A top image that hasn't settled is then moved on its own, by BFGS. A hop is given up if its ends relax to other places, if over 0.12 eV/Å is left on its top image, or if an atom jumps over 2.2 Å between images. In a larger cell BFGS relaxes each form and saddle to 0.01 eV/Å or for 110 steps, with a saddle kept from moving along its unstable mode, or along its band if none is found. It counts as lost there if its fastest atom's distance to one of its 4 nearest neighbours changes by over 0.3 Å. Any band still running 120 minutes into the search is stopped, and so is any relaxation at 180 minutes. Fixed settings of the denser bands in PET-MAD: up to 12 hops that still have no saddle, and may decide the easiest path or the barrier that was asked for, get such bands from two starts, and keep the lower. Those have 7 to 35 images between their ends, whatever number the run has set, and springs of 5 eV/Å². FIRE moves them whole for up to 250 steps, and only then do their top images climb, by BFGS. They are given up 220 minutes into the search, and in this potential the search's other two limits on time are 180 minutes longer than usual. Within one search, any second potential only recalculates the energies, with no atom moved, and its figures aren't given here."]}, "run_times": {"this_calculation": ["The learned potential PET-MAD, relaxations and nudged elastic bands for a vacancy's hops, then single points of the smaller cell in PET-OMat (135 atoms, at least 9 paths, minima and saddles relaxed again with 271 atoms): 5.4 h on 16 vCPUs (AMD EPYC).", "The learned potential PET-OMat, relaxations and nudged elastic bands for a vacancy's hops, then single points of the smaller cell in PET-MAD (135 atoms, at least 24 paths, minima and saddles relaxed again with 271 atoms): 5.3 h on 16 vCPUs (AMD EPYC).", "Together these used 171 vCPU-hours."]}}